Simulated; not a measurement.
{"formula": "Tl2Cu3CrF12", "space_group": "C2/m", "property": "magnetic ground state among collinear orders", "method": {"name": "r²SCAN+U (U = 1 eV on Cr)", "program": "dft", "known_error": "On oxides and halides with a U in our tests, it told rightly whether a magnet has a net moment or is an antiferromagnet in 158 of 184, missed measured ordered moments by 0.3 μB on average, and gave an order to 10 of 11 that really have none. Its competing phases and elements may have used any of our builds. Put on one zero, their energies agreed within 0.13 meV per atom in nine of ten, but about one magnetic run in fifty ended in another state."}, "notes": ["The moments are spins alone, and a site's is that within a sphere whose radius is about 0.4 of its atom's shortest bond.", "A label such as Cu2 counts that element's sites, in the structure's order.", "The values with spin–orbit coupling rest on a further run, with no atom moved and the spins started along c. All the others leave it out.", "The polarisation is averaged over about 0.1 eV.", "With a U, an order of the d orbitals can distort a crystal far more than it really does."], "caution": "Some of these results are doubtful; see the notes after them.", "structure": {"cell": {"a": 12.034, "b": 7.253, "c": 7.37, "beta": 125.11}, "sites": [["Tl", "4i", 0.3767, 0, 0.6614], ["Cu", "2a", 0, 0, 0], ["Cu", "4e", 0.25, 0.25, 0], ["Cr", "2c", 0, 0, 0.5], ["F", "4i", 0.0944, 0, 0.3657], ["F", "4i", 0.3252, 0, 0.0559], ["F", "8j", 0.1176, 0.1942, 0.688], ["F", "8j", 0.128, 0.1901, 0.0749]], "relaxed_in": "r²SCAN+U (U = 1 eV on Cr)", "starting_structure": "a calculated one from the Alexandria database"}, "values": {"magnetic_order": "ferrimagnetic", "kind_of_order_is_decided_in_this_method": true, "net_moment_μB_per_formula_unit": 1.0, "magnetisation_T": 0.044, "site_moments_μB": {"Cu2": -1.0, "Cu1": 0.72, "Cr": 2.33, "F3": -0.05, "F2": -0.11, "F4": -0.03}, "spin_polarisation_at_fermi_level_percent": 100, "whole_band_gap_of_the_insulating_spin_eV": 1.44, "with_spin_orbit": {"sizes_of_spin_moments_μB": {"Cu": {"from": 0.71, "to": 1.0}, "Cr": 2.33}, "net_spin_moment_μB_per_formula_unit": 1.0}, "without_it_on_the_same_k_points": {"sizes_of_spin_moments_μB": {"Cu": {"from": 0.72, "to": 1.0}, "Cr": 2.34}, "net_spin_moment_μB_per_formula_unit": 1.0}, "list_of_orders_from_another_structure_or_filling": [{"order": "the ground state's order (spins opposed in 2/3 of the Cu–Cu pairs at 3.54 Å, 2/3 of the Cr–Cu pairs at 3.64 Å and 2/3 of the Cu–Cu pairs at 6.13 Å)", "energy_meV_per_magnetic_atom": -18.0}, {"order": "spins opposed in 2/3 of the Cu–Cu pairs at 3.54 Å, 1/3 of the Cr–Cu pairs at 3.64 Å and 2/3 of the Cu–Cu pairs at 6.13 Å", "energy_meV_per_magnetic_atom": -13.0}, {"order": "Cr opposed to Cu (spins opposed in none of the Cu–Cu pairs at 3.54 Å, all of the Cr–Cu pairs at 3.64 Å and none of the Cu–Cu pairs at 6.13 Å)", "energy_meV_per_magnetic_atom": -12.0}, {"order": "parallel spins", "energy_meV_per_magnetic_atom": 0}]}, "ground_state": {"method": "r²SCAN+U", "program": "dft", "energy_above_hull_meV_per_atom": 32}, "notes_on_the_results": {"notes": ["By their coarse meshes of k-points, the list's energies can be several meV off.", "The runs in the list of orders had another structure, spin state or filling of the orbitals than the ground state, so their energies don't measure the coupling of its spins.", "The crystal's relaxation began in space group R-3m with 18 atoms in the primitive cell, and didn't keep that symmetry.", "Spins are opposed in all of the Cu1–Cu2 pairs at 3.51 Å and in none of the Cu2–Cu2 pairs at 3.63 Å. The pairs that F bridges at over 140° are Cr–F–Cu at 3.63 Å (141°), all opposed.", "This is the lowest state found from 15 collinear starts. The list's distances and energies, per Cu or Cr atom, are from rougher runs with fewer k-points, on the structure to which parallel spins first relaxed. With the two compared states relaxed and with the full k-points, this state lies 37 meV per Cu or Cr atom below parallel spins. Started afresh on this state's own structure, with no atom moved, parallel spins lie 41 meV per Cu or Cr atom above it. The list leaves out further states, from −11.3 up.", "This order ends lower than in the list, after a relaxation that strains the crystal by up to 3.1% and shifts atoms by up to 0.26 Å.", "Parallel spins gain 13.5 meV per Cu or Cr atom on leaving the crystal's symmetry, under which the electrons share a degenerate level's orbitals equally. That comes from filling some of those orbitals rather than others, together with the distortion, and mostly from the filling if the atoms hardly move. The comparison of the orders allows for it.", "The electrons with a U may settle in several states, and this is the lowest that a search found in this cell. The orbitals with a U have less symmetry than the starting structure, and the atoms were free to follow.", "It is a half-metal, with its gap in the minority spin.", "The crystal comes out as a metal with its U, which suits insulators: a U favours moments, and an order of charges or orbitals that would open a gap can be missed."]}}